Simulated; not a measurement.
{"formula": "AgGaS2", "space_group": "I-42d", "property": "the optical frequencies, with the atoms that move in each", "method": {"name": "lattice dynamics at Γ, starting from the crystal as relaxed in r²SCAN", "program": "our DFT code", "run_in": "r²SCAN", "as_run": ["Our DFT code calculated the vibrations at Γ by perturbation theory in r²SCAN, for the relaxed crystal."], "in_general": "The harmonic frequencies at the zone centre of the primitive cell are calculated in the ground state's own method and magnetic order, for a metal or an insulator. They leave out the longitudinal shift, anharmonicity and the rest of the zone, so they can't show that a crystal is stable. Against 15 or more crystals' measurements, r²SCAN's and HSE06's highest frequency was typically 2 or 3% off, more if soft. Our DFT code gives the force constants, or VASP the forces on displaced atoms, from which our own scripts take them. The scripts impose the crystal's symmetry and the acoustic sum rule, and find the modes."}, "notes": ["Our DFT code calculated the vibrations at Γ by perturbation theory in r²SCAN, for the relaxed crystal."], "structure": {"cell": {"a": 5.758, "c": 10.384}, "sites": [["Ag", "4a", 0, 0, 0], ["Ga", "4b", 0, 0, 0.5], ["S", "8d", 0.2894, 0.25, 0.125]], "relaxed_in": "r²SCAN", "starting_structure": "a measured one from the Crystallography Open Database"}, "values": {"lowest_optical_vibration_at_Γ_in_cm⁻¹": 35, "highest_vibration_at_Γ_without_the_longitudinal_shift_in_cm⁻¹": 359}, "notes_on_the_results": {"notes": ["Optical vibrations at Γ in cm⁻¹, each with the element that has the largest share of its kinetic energy: 35 (×2, 82% Ag), 56 (93% Ag), 64 (49% Ag), 97 (×2, 43% Ga), 157 (×2, 64% Ga), 189 (76% Ga), 205 (80% S), 218 (×2, 85% S), 242 (100% S), 289 (100% S), 314 (×2, 60% S), 327 (80% S), 356 (82% S), 358 (100% S), 359 (×2, 83% S). In a polar crystal these are the transverse frequencies.", "Each element's frequency in cm⁻¹, if one of its atoms moved in every primitive cell, all in step, with the other atoms held, as a root mean square over sites and directions: Ag 84, Ga 202 and S 277. The root mean square of all the frequencies at Γ, with the three acoustic ones as zero, is 225 cm⁻¹."]}, "run_times": {"this_calculation": ["Our DFT code, r²SCAN DFPT Γ-point phonons with their ground state (8 atoms, 5×5×5 k-mesh): 92 s on 16 vCPUs (Intel Xeon)."]}}